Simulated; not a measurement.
{"formula": "La3Mg3Ir2Au", "space_group": "P-62m", "property": "plasma frequency and Fermi velocity", "method": {"name": "r²SCAN", "program": "The DFT code and BoltzTraP2 26.3.1", "known_error": "In our tests on 28 metals, its plasma frequencies missed the measured ones by 13% in the median and were mostly too high, most of all in the magnets Fe and FeSn, at 1.7 and 2.6 times the measured."}, "notes": ["BoltzTraP2 interpolated the bands from 1403 irreducible k-points. The sums over the Fermi surface are at 300 K, without spin–orbit coupling. The plasma frequency is Drude's, unscreened. All electrons are taken to have one mean free path λ, which isn't calculated. Correlations that make electrons heavier are left out."], "structure": {"cell": {"a": 7.617, "c": 4.151}, "sites": [["La", "3f", 0.4261, 0, 0], ["Mg", "3g", 0.7579, 0, 0.5], ["Ir", "2d", "1/3", "2/3", 0.5], ["Au", "1a", 0, 0, 0]], "relaxed_in": "r²SCAN", "starting_structure": "a calculated one from the Open Quantum Materials Database"}, "values": {"plasma_frequency_eV": 3.07, "rms_fermi_velocity_1e5_m_per_s": 3.55, "resistivity_times_mean_free_path_1e-16_ohm_m2": 20.8, "lowest_plasma_frequency_eV": 2.59, "highest_plasma_frequency_eV": 3.86, "resistivity_times_mean_free_path_along_best_axis_1e-16_ohm_m2": 13.3, "resistivity_times_mean_free_path_along_worst_axis_1e-16_ohm_m2": 28.8}, "ground_state": {"method": "r²SCAN", "program": "dft", "energy_above_hull_meV_per_atom": 0, "magnetic_order": "none"}, "notes_on_the_results": {"notes": ["The plasma frequency is 2.59 eV in the ab plane and 3.86 along c, with a root mean square of 3.07. On their own k-mesh, these sums have 0.66 states per eV and atom at the Fermi level.", "The resistivity times λ is 28.8 × 10⁻¹⁶ Ω m² in the ab plane and 13.3 along c, with a harmonic mean of 20.8."]}, "run_times": {"this_property": ["r²SCAN single point with band energies (9 atoms, 250 k-points, bands at 42 k-points): 30 s on 4 vCPUs (AMD EPYC).", "r²SCAN single point with band energies, 8 runs (9 atoms, 250 k-points): from 14 s (bands at 108 k-points) to 70 s (bands at 1,403 k-points) on 16 vCPUs (AMD EPYC), summing to 3.6 min.", "BoltzTraP2, band interpolation and Boltzmann transport, 5 runs (9 atoms, 5 bands): from 4 s (42 irreducible k-points) to 20 s (1,403 irreducible k-points) on 4 vCPUs (AMD EPYC), summing to 40 s.", "Together these used 63 vCPU-minutes."]}}